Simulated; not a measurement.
{"formula": "Ta5Mo3", "space_group": "P2/m", "property": "Bader charges", "method": {"name": "r²SCAN, with Bader's analysis of the density", "program": "our DFT code", "known_error": "In our tests on over 100 crystals, our DFT code's and VASP's mean charges of an element differed by 0.01 e in the median, and by about 0.3 e at most, in perchlorates, where our DFT code's match a calculation with all the electrons."}, "notes": ["Sites are numbered by element in the order of the structure's list, and are given only where an element's atoms differ by 0.05 e or more.", "A Bader charge is not an oxidation state: in a salt it's usually smaller, and in an alloy it also counts how the atoms share the space.", "Our own script averages the atoms' charges, and gives any maximum of the density on a bond between two like atoms of a non-metal or metalloid to those atoms.", "Electrons between the atoms, as in an electride, count as an atom's unless the density has a maximum there.", "The values leave out spin–orbit coupling."], "structure": {"cell": {"a": 5.413, "b": 4.535, "c": 5.622, "beta": 99.91}, "sites": [["Ta", "1a", 0, 0, 0], ["Ta", "2m", 0.4819, 0, 0.7466], ["Ta", "2n", 0.2385, 0.5, 0.3764], ["Mo", "1c", 0, 0, 0.5], ["Mo", "2n", 0.2581, 0.5, 0.8814]], "relaxed_in": "r²SCAN", "starting_structure": "a calculated one from the Alexandria database"}, "values": {"mean_charges_e": {"Ta": 0.35, "Mo": -0.58}, "charges_of_unlike_sites_e": {"Ta1": 0.46, "Ta2": 0.25, "Ta3": 0.39, "Mo1": -0.64, "Mo2": -0.55}, "mean_basin_volumes_Å3": {"Ta": 16.5, "Mo": 17.9}}, "ground_state": {"method": "r²SCAN", "program": "our DFT code", "energy_above_hull_meV_per_atom": 5, "magnetic_order": "none"}, "notes_on_the_results": {"notes": ["The remaining notes are on the crystal's structure and ground state.", "Another structure of this formula, one from OQMD in space group P4/mmm, lies 5 meV per atom below the crystal."]}, "run_times": {"this_property": ["Our DFT code, r²SCAN single point with Bader charges (8 atoms, 648 k-points): 20 s on 16 vCPUs (AMD EPYC)."]}}